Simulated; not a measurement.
{"formula": "Ti4FeRh5", "space_group": "P4/mmm", "property": "magnetic ground state among collinear orders", "method": {"name": "r²SCAN", "program": "dft", "known_error": "On metals of V to Ni other than oxides and halides in our tests, it told rightly whether a magnet has a net moment or is an antiferromagnet in 82 of 96, made strong magnets' net moments 14% too large on average, and gave moments to 13 of 22 that have no magnetic order. Its competing phases and elements may have used any of our builds. Put on one zero, their energies agreed within 0.13 meV per atom in nine of ten, but about one magnetic run in fifty ended in another state."}, "notes": ["The moments are spins alone, and a site's is that within a sphere whose radius is about 0.4 of its atom's shortest bond.", "A label such as Ti1 counts that element's sites, in the structure's order.", "Moments that are too large can reverse the polarisation's sign, as they do in iron.", "r²SCAN puts the magnetic metals Cr, Fe and Co too low in energy beside many of their compounds, so one that has been made can seem unstable, most of all where that element is among its competing phases.", "In our tests r²SCAN made most magnetic metals' net moments too large, a few by over half. A weak moment can be several times too large, and even a large one may not be real."], "caution": "Some of these results are doubtful; see the notes after them.", "structure": {"cell": {"a": 3.155, "c": 14.52}, "sites": [["Ti", "2g", 0, 0, 0.1876], ["Ti", "2g", 0, 0, 0.3972], ["Fe", "1a", 0, 0, 0], ["Rh", "1d", 0.5, 0.5, 0.5], ["Rh", "2h", 0.5, 0.5, 0.0971], ["Rh", "2h", 0.5, 0.5, 0.2966]], "relaxed_in": "r²SCAN", "starting_structure": "a calculated one from the Alexandria database"}, "values": {"magnetic_order": "ferromagnetic", "kind_of_order_is_decided_in_this_method": false, "net_moment_μB_per_formula_unit": 3.43, "magnetisation_T": 0.28, "site_moments_μB": {"Ti1": -0.1, "Fe": 3.2, "Rh2": 0.32}, "spin_polarisation_at_fermi_level_percent": -15, "list_of_orders": [{"order": "parallel spins", "energy_meV_per_magnetic_atom": 0}, {"order": "spins opposed in none of the Fe–Fe pairs at 3.15 Å, none at 4.46 Å and all at 14.52 Å", "energy_meV_per_magnetic_atom": 1.2}, {"order": "spins opposed in 1/4 of the Fe–Fe pairs at 3.15 Å, half at 4.46 Å and none at 14.52 Å", "energy_meV_per_magnetic_atom": 56}, {"order": "spins opposed in half of the Fe–Fe pairs at 3.15 Å, all at 4.46 Å and all at 14.52 Å", "energy_meV_per_magnetic_atom": 63}, {"order": "spins opposed in all of the Fe–Fe pairs at 3.15 Å, none at 4.46 Å and none at 14.52 Å", "energy_meV_per_magnetic_atom": 155}]}, "ground_state": {"method": "r²SCAN", "program": "dft", "energy_above_hull_meV_per_atom": 69}, "notes_on_the_results": {"notes": ["By their coarse meshes of k-points, the list's energies can be several meV off.", "The polarisation is averaged over about 0.1 eV, and is negative since it favours the minority spin.", "The magnetic order is undecided, since the lowest states are too close to rank with confidence. One of them has opposed spins and no net moment, and the values are for another.", "This is the lowest state found from ten collinear starts. The list's distances and energies, per Fe, are from rougher runs with fewer k-points, on the structure relaxed from parallel spins. With the full k-points, and relaxed only where that promised a gain, the best other state lies 2.4 meV per Fe higher. The list leaves out further states, from +64 up."]}}